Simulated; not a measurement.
{"formula": "Ba3CuAu", "space_group": "C2/m", "property": "orbital make-up of the electronic states", "method": {"name": "r²SCAN+rVV10, with Löwdin's projections of the states", "program": "our DFT code", "known_error": "In our tests on 61 crystals, our DFT code and VASP agreed within 0.05 eV on a centre and 1 point on a share nine times in ten, but another choice of orbitals often changes a share by 10 to 60% of itself, and typically moves a centre by 0.1 eV, or by 0.3 for an early metal's d and 0.7 for a metal's p."}, "notes": ["Our DFT code projects the states on free atoms' orbitals, made orthogonal by Löwdin's method, and our own script averages over energy, so counts and shares are approximate.", "The values leave out spin–orbit coupling."], "caution": "Some of these results are doubtful; see the notes after them.", "values": {"filled_shells": null, "shares_at_the_fermi_level_percent": null}, "structure": {"cell": {"a": 19.035, "b": 4.33, "c": 9.877, "beta": 101.48}, "sites": [["Ba", "4i", 0.0558, 0, 0.3534], ["Ba", "4i", 0.2206, 0, 0.7], ["Ba", "4i", 0.3979, 0, 0.0421], ["Cu", "4i", 0.2317, 0, 0.0333], ["Au", "4i", 0.421, 0, 0.3836]], "relaxed_in": "r²SCAN+rVV10", "starting_structure": "a calculated one from the Alexandria database"}, "ground_state": {"method": "r²SCAN+rVV10", "program": "our DFT code", "energy_above_hull_meV_per_atom": 32, "magnetic_order": "ferromagnetic", "kind_of_order_is_decided_in_this_method": false}, "notes_on_the_results": {"notes": ["A run for this analysis departs from the ground state's: a moment differs by 0.21 μB. So one of the two isn't converged, or they are in different states. For that reason its figures, which follow, don't count as the crystal's values. Filled states per atom, of the shells that this analysis covers, with their centre, and in brackets their mean energies around the 10% and the 90% mark: Ba 5p, 6.0 electrons at −14.38 eV (−14.63 to −14.18); Cu 3d, 9.9 electrons at −3.05 eV (−3.69 to −2.40); Au 5d, 9.8 electrons at −4.57 eV (−4.87 to −4.33). Energies are from the Fermi level, and states are counted down to −12 eV, or −17 for Ba 5p. A shell may have gaps between its marks, and a little weight in a distant band can pull either one far out.", "A run for this analysis departs from the ground state's: a moment differs by 0.21 μB. So one of the two isn't converged, or they are in different states. For that reason its figures, which follow, don't count as the crystal's values. States at the Fermi level, per eV and per atom of each element: Ba 5d 0.963, Cu 3d 0.048 and Au 5d 0.035. So the states there are 72% Ba 5d, 1% Cu 3d, 1% Au 5d and 26% in other orbitals. The d shell of Ba is wide enough to take in part of its neighbours' states, so its share can be too high. All the states, of both spins, per eV and atom: 0.800 at the Fermi level. Below it they average 0.834 over 0.3 eV and 0.573 over 1.5 eV, and above it 0.933 and 1.175. Within 1.5 eV of the Fermi level, and averaged over about 0.1 eV, that density is highest (1.47) at +0.70 eV. It is lowest (0.28) at the lower end of that range.", "The remaining notes are on the crystal's structure and ground state.", "The magnetic order is undecided, since no order with opposed spins was tried. DFT often gives a metal weak moments that the real one lacks, so this one's may not be real."]}, "run_times": {"this_property": ["Our DFT code, r²SCAN+rVV10 single point with density of states, 8 runs (10 atoms, 1,792-point k-mesh for the density of states, spin-polarised): from 10 min (324 k-points) to 32 min (1,014 k-points) on 16 vCPUs (AMD EPYC), summing to 2.5 h.", "Of these, the runs added for the analysis of the shells (methods run: r²SCAN+rVV10) used 21 vCPU-hours.", "Of these, the runs added for the analysis of the Fermi level (methods run: r²SCAN+rVV10) used 19 vCPU-hours.", "A calculation may also rest on runs that weren't added for it."]}}